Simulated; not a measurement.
{"formula": "Ti4AlBi2", "space_group": "I4/mcm", "property": "surface energy and work function", "of": {"face": "(1 0 0)", "termination": "half a plane of Bi, with Ti at 1.62 Å, half a plane of Bi at 2.32 Å and Ti at 2.90 Å beneath it as cut"}, "method": {"name": "r²SCAN on a slab", "program": "dft", "known_error": "In our r²SCAN tests on four faces of Fe and Ni, work functions were 0.25 to 1.0 eV too low, and Fe's mean surface energy matched measurement; other magnets' are untested."}, "notes": ["The slab was started in the crystal's magnetic order, and no other was tried at the face.", "The surface stress is rough: in our test on one face of a metal, it went from 0.8 to 1.9 N/m with the mesh and the thickness.", "The moments are sizes, for each element's outermost atoms, however deep those lie. Each is within a sphere whose radius is about 0.4 of its atom's shortest bond, so a change in that bond at the face changes the value by that alone.", "The cut isn't flat, but goes round some atoms.", "The cut breaks 29.8 Ti–Bi (2.91 to 3.05 Å) and 7.5 Ti–Ti (3.10 Å) bonds per nm², for the two new faces together.", "The slab is bare and stoichiometric. A learned potential (PET-OMat) chose its cut and starting positions, from which r²SCAN relaxed it. A reconstruction may have been missed, and no other thickness was tried.", "The values leave out spin–orbit coupling.", "The remaining notes are on the crystal's structure and ground state.", "r²SCAN can give a metal moments that are too large, or that the real one lacks, and can choose the wrong order."], "structure": {"cell": {"a": 10.641, "c": 5.044}, "sites": [["Ti", "16k", 0.0867, 0.2072, 0], ["Al", "4a", 0, 0, 0.25], ["Bi", "8h", 0.141, 0.641, 0]], "relaxed_in": "r²SCAN", "starting_structure": "a calculated one, made by putting other elements into a structure from the Materials Project or the Crystallography Open Database and relaxing it with the learned potential PET-OMat", "slab": {"atoms": 28, "thickness_A": 10.6, "surface_cell": {"a": 5.04, "b": 10.64, "gamma": 90.0}}}, "values": {"surface_energy_J_per_m2": 1.36, "work_function_eV": 4.54, "tensile_surface_stress_averaged_over_directions_N_per_m": 0.5, "outer_atoms_move_out_from_slab_middle_A": {"Bi": -0.11}, "moment_within_spheres_of_topmost_atoms_μB": {"Ti": {"least": 0.33, "greatest": 0.98}}, "their_moment_within_spheres_in_the_crystal_μB": {"Ti": 0.73}}, "ground_state": {"method": "r²SCAN", "program": "dft", "energy_above_hull_meV_per_atom": 0, "magnetic_order": "ferromagnetic"}, "notes_on_the_results": {"notes": ["Another cut of this face gives 1.34 J/m²."]}, "run_times": {"this_property": ["The learned potential PET-OMat, first guess at the structure, which DFT may not use (14 atoms): 9 s on 4 vCPUs (AMD EPYC).", "The learned potential PET-OMat, screening and relaxations of candidate slabs, 3 runs (at most 96 atoms): from 56 s (1 face) to 3.6 min (12 faces) on 16 vCPUs, summing to 5.8 min.", "r²SCAN relaxation in a fixed cell, 4 runs (spin-polarised, cell with vacuum): from 2.0 min (28 atoms, 32 k-points, 7 steps) to 3.2 min (28 atoms, 32 k-points, 6 steps) on 16 vCPUs, summing to 10 min.", "r²SCAN single point, 7 runs (spin-polarised): from 96 s (28 atoms, 66 k-points, cell with vacuum) to 2.4 min (56 atoms, 44 k-points, cell with vacuum) on 16 vCPUs, summing to 14 min.", "Together these used 8.1 vCPU-hours.", "These runs were for 4 cuts of its faces together."]}}